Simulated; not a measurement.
{"formula": "Mn4Pd7Pt", "space_group": "P-1", "property": "plasma frequency and Fermi velocity", "method": {"name": "r²SCAN", "program": "The DFT code and BoltzTraP2 26.3.1", "known_error": "In our tests on 28 metals, its plasma frequencies missed the measured ones by 13% in the median and were mostly too high, most of all in the magnets Fe and FeSn, at 1.7 and 2.6 times the measured."}, "notes": ["BoltzTraP2 interpolated the bands from 5042 irreducible k-points. The sums over the Fermi surface are at 300 K, without spin–orbit coupling. The plasma frequency is Drude's, unscreened. All electrons are taken to have one mean free path λ, which isn't calculated. Correlations that make electrons heavier are left out.", "These are the figures of the magnetic order that is given, and can change much with that order.", "The remaining notes are on the crystal's structure and ground state.", "r²SCAN can give a metal moments that are too large, or that the real one lacks, and can choose the wrong order.", "r²SCAN's large moments on Mn made several metals' volumes over 5% too large in our tests."], "values": {"plasma_frequency_eV": 4.23, "rms_fermi_velocity_1e5_m_per_s": 4.95, "resistivity_times_mean_free_path_1e-16_ohm_m2": 14.7, "lowest_plasma_frequency_eV": 3.64, "highest_plasma_frequency_eV": 4.79, "resistivity_times_mean_free_path_along_best_axis_1e-16_ohm_m2": 12.3, "resistivity_times_mean_free_path_along_worst_axis_1e-16_ohm_m2": 18.0}, "structure": {"cell": {"a": 5.5, "b": 6.123, "c": 6.194, "alpha": 72.74, "beta": 64.37, "gamma": 77.85}, "sites": [["Mn", "2i", 0.0901, 0.3231, 0.183], ["Mn", "2i", 0.3395, 0.3208, 0.657], ["Pd", "1a", 0, 0, 0], ["Pd", "2i", 0.1715, 0.6615, 0.3349], ["Pd", "2i", 0.2506, 0.0019, 0.4994], ["Pd", "2i", 0.3956, 0.6539, 0.8369], ["Pt", "1d", 0.5, 0, 0]], "relaxed_in": "r²SCAN", "starting_structure": "a calculated one from the Alexandria database"}, "ground_state": {"method": "r²SCAN", "program": "dft", "energy_above_hull_meV_per_atom": 53, "magnetic_order": "antiferromagnetic"}, "notes_on_the_results": {"notes": ["The plasma frequency is 4.79 eV at 19° from [10−1], 4.18 at 7° from [101] and 3.64 at 19° from the normal to the ac plane, with a root mean square of 4.23. On their own k-mesh, these sums have 0.42 states per eV and atom at the Fermi level.", "The resistivity times λ is 12.3 × 10⁻¹⁶ Ω m² at 21° from [11−1], 15.0 at 5° from [101] and 18.0 at 19° from [1−10], with a harmonic mean of 14.7."]}, "run_times": {"this_property": ["r²SCAN single point with band energies, 24 runs (12 atoms, 560 k-points, spin-polarised): from 94 s (bands at 331 k-points) to 5.9 min (bands at 387 k-points) on 16 vCPUs, summing to 81 min.", "BoltzTraP2, band interpolation and Boltzmann transport, 3 runs (12 atoms, 12 bands): from 8 s (226 irreducible k-points) to 20 s (1,786 irreducible k-points) on 4 vCPUs (AMD EPYC), summing to 38 s.", "BoltzTraP2, band interpolation and Boltzmann transport (12 atoms, 12 bands, 5,042 irreducible k-points): 70 s on 32 vCPUs (AMD EPYC).", "Together these used 22 vCPU-hours."]}}